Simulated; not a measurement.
{"formula": "AgNi4Se8", "space_group": "F-43m", "property": "Bader charges", "method": {"name": "r²SCAN, with Bader's analysis of the density", "program": "our DFT code", "known_error": "In our tests on over 100 crystals, our DFT code's and VASP's mean charges of an element differed by 0.01 e in the median, and by about 0.3 e at most, in perchlorates, where our DFT code's match a calculation with all the electrons."}, "notes": ["A Bader charge is not an oxidation state: in a salt it's usually smaller, and in an alloy it also counts how the atoms share the space.", "Our own script averages the atoms' charges, and gives any maximum of the density on a bond between two like atoms of a non-metal or metalloid to those atoms.", "Electrons between the atoms, as in an electride, count as an atom's unless the density has a maximum there."], "structure": {"cell": {"a": 10.173}, "sites": [["Ag", "4a", 0, 0, 0], ["Ni", "16e", 0.3777, 0.3777, 0.3777], ["Se", "16e", 0.142, 0.142, 0.142], ["Se", "16e", 0.6122, 0.6122, 0.6122]], "relaxed_in": "r²SCAN", "starting_structure": "a calculated one from the Alexandria database"}, "values": {"mean_charges_e": {"Ag": 0.3, "Ni": 0.52, "Se": -0.3}, "mean_basin_volumes_Å3": {"Ag": 21.8, "Ni": 10.6, "Se": 24.9}}, "ground_state": {"method": "r²SCAN", "program": "our DFT code", "energy_above_hull_meV_per_atom": 38, "magnetic_order": "none"}, "run_times": {"this_property": ["Our DFT code, r²SCAN single point with Bader charges (13 atoms, 7×7×7 k-mesh): 41 s on 4 vCPUs (AMD EPYC)."]}}